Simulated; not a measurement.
{"formula": "Cs2KMnF6", "space_group": "I4/mmm", "property": "the elastic constants, and the bulk, shear and Young's moduli", "method": {"name": "small strains, starting from the crystal as relaxed in revTPSS", "program": "VASP 6.6.1", "run_in": "revTPSS", "as_run": ["VASP strained the relaxed crystal, in revTPSS."], "by_quantity": ["elastic constant C₁₁, elastic constant C₁₂, elastic constant C₁₃, elastic constant C₃₃, elastic constant C₄₄, elastic constant C₆₆: revTPSS; in the listed cell's axes, as a mean over any domains of the calculated I4/mmm structure"], "in_general": "The cell is strained slightly along each independent direction, its atoms are relaxed, and the elastic constants are read from the stresses, in the ground state's own method and magnetic order. The moduli are Hill's means for a dense polycrystal at 0 K. They say how a perfect crystal gives at first, and nothing of when it yields or breaks. Our DFT code, VASP or ABINIT gives the forces and stresses, and our own scripts fit the constants to them. Outside our DFT code they also relax the atoms, and they correct VASP's stress for its cutoff."}, "notes": ["VASP strained the relaxed crystal, in revTPSS."], "structure": {"cell": {"a": 6.341, "c": 9.437}, "sites": [["Cs", "4d", 0, 0.5, 0.25], ["K", "2a", 0, 0, 0], ["Mn", "2b", 0, 0, 0.5], ["F", "4e", 0, 0, 0.2741], ["F", "8h", 0.2905, 0.2905, 0]], "relaxed_in": "revTPSS", "starting_structure": "a calculated one from the Materials Project"}, "values": {"bulk_modulus_in_GPa": 31, "shear_modulus_in_GPa": 16, "Young's_modulus_in_GPa": 41}, "notes_on_the_results": {"notes": ["Elastic constants in GPa (atoms relaxed under strains of about 1%, x along a and y in the plane of a and b): C₁₁ = 51.2, C₁₂ = 27.0, C₁₃ = 16.4, C₃₃ = 60.5, C₄₄ = 13.1, C₆₆ = 21.8.", "A polycrystal, by Hill's mean: bulk modulus 31.4 GPa, shear modulus 15.9 GPa, Young's modulus 40.8 GPa, Poisson's ratio 0.28."]}, "run_times": {"this_calculation": ["The learned potential PET-OMat, finite-difference Hessian to precondition DFT's relaxation, 5 runs (20 atoms): 9 to 11 s each on 4 vCPUs (AMD EPYC), summing to 53 s.", "VASP, revTPSS relaxation in a fixed cell for the elastic constants, 4 runs (20 atoms, 150 k-points, spin-polarised): from 16 min (2 steps) to 3.5 h (5 steps) on 32 vCPUs, summing to 4.9 h.", "VASP, revTPSS relaxation in a fixed cell for the elastic constants (20 atoms, 150 k-points, spin-polarised, 1 step): 12 min on 16 vCPUs (Intel Xeon).", "Together these used 161 vCPU-hours."]}}